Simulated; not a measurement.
{"formula": "Cs2U2O7", "space_group": "C2/m", "property": "Seebeck coefficient against doping and temperature", "of": {"carriers": "electrons"}, "method": {"name": "Boltzmann equation at a constant relaxation time, on HSE06's bands with spin–orbit coupling, as our own script fitted them to its levels and r²SCAN's", "program": "The DFT code and BoltzTraP2 26.3.1", "known_error": "In our only tests with gaps over 1 eV in r²SCAN, on three oxides and TiCoSb, whose gaps reach 2.2 eV, it fell short of all 14 measured coefficients, typically by a third."}, "notes": ["BoltzTraP2 interpolated the bands from 81 k-points that symmetry leaves distinct, and misses further points near the edges by about 2 meV.", "Each mass is that of one parabolic band with as many electrons and the same conductivity or Seebeck coefficient.", "While one sign of carrier conducts, the coefficient depends on how the relaxation time changes with energy, and not on its length. The second set of values has scattering in proportion to the density of states, which in doped crystals missed measurements by more, nearly always falling short, and sometimes had the wrong sign.", "The highest power factor is sought among the dopings of 10¹⁷ to 10²¹ per cm³ that give the coefficient the carriers' own sign, and leave the Fermi level within 0.5 eV of the gap.", "Doping only moves the Fermi level in the static crystal's bands, which is crude at 10²¹ per cm³. Phonon drag and polarons are left out, and whether the crystal can be so doped or so heated isn't calculated.", "The remaining notes are on the crystal's structure and ground state.", "Where empty 5f levels set the gap, that in r²SCAN can be far narrower than a hybrid functional's, and we haven't tested it against measurement.", "With spin–orbit coupling a gap in r²SCAN is usually too narrow, so it needn't be nearer the real one than the gap without."], "caution": "Some of these results are doubtful; see the notes after them.", "structure": {"cell": {"a": 14.574, "b": 4.338, "c": 7.552, "beta": 113.6}, "sites": [["Cs", "4i", 0.3977, 0, 0.5846], ["U", "4i", 0.1473, 0, 0.9917], ["O", "2a", 0, 0, 0], ["O", "4i", 0.089, 0, 0.7241], ["O", "4i", 0.1997, 0, 0.2591], ["O", "4i", 0.3094, 0, 0.0044]], "relaxed_in": "r²SCAN", "starting_structure": "a calculated one from the Materials Project"}, "values": {"net_doping_per_cm3": [1e+18, 1e+19, 1e+20, 1e+21], "seebeck_coefficient_microvolt_per_K": {"300 K": [-641, -443, -245, -69], "600 K": [-702, -504, -305, -111], "900 K": [-732, -534, -335, -136]}, "seebeck_coefficient_with_scattering_by_density_of_states_microvolt_per_K": {"300 K": [-625, -427, -232, -60], "600 K": [-687, -488, -290, -95], "900 K": [-715, -516, -318, -116]}, "seebeck_coefficient_by_axis_microvolt_per_K": {"best conducting": {"300 K": [-641, -443, -245, -64], "600 K": [-695, -496, -297, -96], "900 K": [-746, -547, -349, -153]}, "second": {"300 K": [-642, -443, -246, -75], "600 K": [-710, -512, -314, -125], "900 K": [-718, -520, -320, -116]}, "third": {"300 K": [-542, -345, -154, -120], "600 K": [-714, -516, -331, -218], "900 K": [-806, -608, -414, -231]}}, "conductivity_over_relaxation_time_1e18_per_ohm_m_s": {"300 K": [0.012, 0.12, 1.1, 10], "600 K": [0.01, 0.1, 1.0, 9.3], "900 K": [0.009, 0.09, 0.89, 7.9]}, "conductivity_over_relaxation_time_by_axis_1e18_per_ohm_m_s": {"best conducting": {"300 K": [0.019, 0.19, 1.8, 16], "600 K": [0.016, 0.16, 1.6, 14], "900 K": [0.013, 0.13, 1.3, 12]}, "second": {"300 K": [0.016, 0.16, 1.6, 14], "600 K": [0.015, 0.15, 1.5, 14], "900 K": [0.013, 0.13, 1.3, 11]}, "third": {"300 K": [0.0001, 0.00099, 0.0076, 0.03], "600 K": [5.9e-05, 0.00058, 0.0055, 0.056], "900 K": [6.4e-05, 0.00064, 0.0064, 0.072]}}, "fermi_level_above_the_conduction_band_bottom_eV": {"300 K": [-0.14, -0.08, -0.01, 0.1], "600 K": [-0.32, -0.2, -0.08, 0.09], "900 K": [-0.52, -0.34, -0.16, 0.06]}, "conductivity_mass_in_electron_masses": {"300 K": [2.4, 2.4, 2.5, 2.8], "600 K": [2.7, 2.7, 2.8, 3.0], "900 K": [3.1, 3.1, 3.2, 3.6]}, "seebeck_mass_in_electron_masses": {"300 K": [3.1, 3.1, 3.0, 2.4], "600 K": [2.5, 2.5, 2.5, 2.0], "900 K": [2.1, 2.1, 2.1, 1.8]}, "highest_power_factor_over_relaxation_time_1e10_W_per_m_K2_s": {"300 K": 7.9, "600 K": 14, "900 K": 16}, "doping_at_that_power_factor_per_cm3": {"300 K": 3e+20, "600 K": 4e+20, "900 K": 6e+20}, "seebeck_coefficient_at_that_power_factor_microvolt_per_K": {"300 K": -168, "600 K": -178, "900 K": -186}, "gap_of_these_bands_eV": 2.96}, "ground_state": {"method": "r²SCAN", "program": "dft", "energy_above_hull_meV_per_atom": 7, "magnetic_order": "none"}, "notes_on_the_results": {"notes": ["The bands are r²SCAN's, corrected by a fit to HSE06's own levels at 75 k-points. Near the edges the fit misses a point that is left out of it by about 8 meV, on average.", "The bands have a gap of 2.96 eV, against a gap of 1.40 eV in r²SCAN with spin–orbit coupling. HSE06 places f bands only roughly, so these results would be unreliable if the narrow f bands of U lay near a band edge, which this calculation doesn't tell.", "Within 0.3 eV of their bottom, the conduction bands have minima at Γ (one valley). Near the conduction band's bottom the fit misses one of HSE06's own levels by 67 meV, so a valley there may be only the fit's, and the electrons' masses and coefficients may be well off.", "The values without an axis are for grains of all orientations side by side. In so low a symmetry the axes are the conductivity's principal ones, which are found anew at each doping and temperature. It can conduct under 5% as well along the third as it does at best, so the coefficient there is of little use.", "The remaining notes are on the crystal's structure and ground state.", "The crystal lies 7 meV per atom above another structure of this formula, one built by analogy with a form of Ba₂U₂O₇, in space group Imma."]}, "run_times": {"this_property": ["r²SCAN+SOC single point with band energies, 4 runs (11 atoms, 48 k-points): from 8 s (bands at 7 k-points) to 20 s (bands at 58 k-points) on 16 vCPUs (AMD EPYC), summing to 56 s.", "Gaussian-process model of a hybrid's correction to the bands, 4 runs: 1 to 2 s each on 4 vCPUs (Intel Xeon), summing to 5 s.", "HSE06+SOC single point with band energies, 3 runs (11 atoms, 16 k-points, light settings): from 9.0 min (bands at 20 k-points) to 12 min (bands at 28 k-points) on 16 vCPUs (AMD EPYC), summing to 33 min.", "BoltzTraP2, band interpolation and Boltzmann transport (11 atoms, 9 bands, 81 irreducible k-points): 4 s on 4 vCPUs (Intel Xeon).", "BoltzTraP2, band interpolation and search for valleys (11 atoms, 9 bands, 81 irreducible k-points): 3 s on 4 vCPUs (Intel Xeon).", "Together these used 9.2 vCPU-hours."]}}